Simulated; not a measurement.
{"formula": "LiGaCl4", "space_group": "P2_1/c", "property": "spin–orbit splittings at the band edges", "method": {"name": "r²SCAN with spin–orbit coupling", "program": "dft", "known_error": "In our tests on 11 semiconductors with no atom heavier than tellurium, r²SCAN's split-off energies were typically 5% under the measured ones (in Carrier and Wei, arXiv:cond-mat/0403409), while its gaps are usually too narrow, and its spin splittings have had only one test against measurement (Sakano et al., arXiv:1205.3005)."}, "notes": ["The bands, and so the gap, were made self-consistent with spin–orbit coupling, with no atom moved.", "The crystal has an inversion, which with time reversal keeps every level twofold, so no band's spins are split.", "The remaining notes are on the crystal's structure and ground state.", "The gap of a halide in r²SCAN is typically 25 to 35% too narrow, by our tests."], "structure": {"cell": {"a": 7.026, "b": 6.546, "c": 12.919, "beta": 92.95}, "sites": [["Li", "4e", 0.1488, 0.019, 0.3683], ["Ga", "4e", 0.2987, 0.1734, 0.6021], ["Cl", "4e", 0.0699, 0.1894, 0.1903], ["Cl", "4e", 0.1871, 0.6358, 0.0674], ["Cl", "4e", 0.3096, 0.1819, 0.9509], ["Cl", "4e", 0.432, 0.6767, 0.8086]], "relaxed_in": "r²SCAN", "starting_structure": "a calculated one from the Materials Project"}, "values": {"r²SCAN_gap_without_the_coupling_eV": 5.19, "r²SCAN_gap_with_the_coupling_eV": 5.17, "valence_top_at": "Γ", "conduction_bottom_at": "Γ", "valence_spin_splitting_meV": 0, "valence_spin_splitting_coefficient_α_eV_Å": 0, "conduction_spin_splitting_meV": 0, "conduction_spin_splitting_coefficient_α_eV_Å": 0}, "ground_state": {"method": "r²SCAN", "program": "dft", "energy_above_hull_meV_per_atom": 0, "magnetic_order": "none"}, "notes_on_the_results": {"notes": ["Without the coupling, neither edge is a threefold level that lies clear of the other bands, so no split-off energy is given."]}, "run_times": {"this_property": ["r²SCAN+SOC single point with band energies (24 atoms, 18 k-points, with a search for the band edges over many further k-points): 22 s on 16 vCPUs (AMD EPYC)."]}}